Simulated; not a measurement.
{"formula": "RuSb4", "space_group": "C2/c", "property": "Bader charges", "method": {"name": "r²SCAN+rVV10, with Bader's analysis of the density", "program": "our DFT code", "known_error": "In our tests on over 100 crystals, our DFT code's and VASP's mean charges of an element differed by 0.01 e in the median, and by about 0.3 e at most, in perchlorates, where our DFT code's match a calculation with all the electrons."}, "notes": ["Sites are numbered by element in the order of the structure's list, and are given only where an element's atoms differ by 0.05 e or more.", "A Bader charge is not an oxidation state: in a salt it's usually smaller, and in an alloy it also counts how the atoms share the space.", "Our own script averages the atoms' charges, and gives any maximum of the density on a bond between two like atoms of a non-metal or metalloid to those atoms.", "Electrons between the atoms, as in an electride, count as an atom's unless the density has a maximum there.", "The values leave out spin–orbit coupling."], "caution": "The crystal's structure or ground state is in some doubt; see the notes after the results.", "structure": {"cell": {"a": 6.232, "b": 12.541, "c": 7.291, "beta": 112.83}, "sites": [["Ru", "4e", 0, 0.0788, 0.25], ["Sb", "8f", 0.2393, 0.2733, 0.8076], ["Sb", "8f", 0.2447, 0.0628, 0.6461]], "relaxed_in": "r²SCAN+rVV10", "starting_structure": "a calculated one from the Alexandria database"}, "values": {"mean_charges_e": {"Ru": -0.4, "Sb": 0.1}, "charges_of_unlike_sites_e": {"Sb1": 0.05, "Sb2": 0.15}, "mean_basin_volumes_Å3": {"Ru": 19.8, "Sb": 27.9}}, "ground_state": {"method": "r²SCAN+rVV10", "program": "our DFT code", "energy_above_hull_meV_per_atom": 97, "magnetic_order": "none"}, "notes_on_the_results": {"notes": ["The remaining notes are on the crystal's structure and ground state.", "The ground state's bands, in r²SCAN+rVV10, touch or overlap only slightly, and that functional can close a real gap."]}, "run_times": {"this_property": ["Our DFT code, r²SCAN+rVV10 single point with Bader charges (10 atoms, 420 k-points): 14 s on 16 vCPUs (AMD EPYC)."]}}